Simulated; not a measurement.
{"formula": "BaN2", "space_group": "C2/c", "property": "Raman spectrum", "method": {"name": "harmonic modes at Γ, from force constants by displacements in r²SCAN", "program": "The DFT code, with our own scripts for the modes and their symmetries", "known_error": "In our tests on 8 metals, half of 23 measured Raman lines were met within 2.1%, but three were 13 to 15% off."}, "notes": ["Only a few kinds of bond are examined in naming a mode's motion, so it may also stretch others.", "The lines' areas aren't calculated.", "The magnetic order has less symmetry than the atoms, and the modes are averaged over its domains, so any splitting that it causes is left out.", "Scattering by magnons is left out.", "The k-points can move a metal's low modes far: in our tests a denser mesh raised one by half in one metal, and made a large imaginary one real in another.", "The remaining notes are on the crystal's structure and ground state.", "r²SCAN makes azides too stable beside N₂. So an azide can seem stable though the real one would release energy by giving off N₂."], "caution": "Some of these results are doubtful; see the notes after them.", "values": {"lines_allowed_by_symmetry": 9, "strongest_line_cm-1": null, "strongest_line_percent_of_area": null, "strongest_line_efficiency_1e-9_per_cm_per_sr": null, "total_efficiency_1e-9_per_cm_per_sr": null, "lines": [{"frequency_cm-1": 89, "symmetry": "Bg", "kinetic_energy_and_motion": "Ba 99%"}, {"frequency_cm-1": 103, "symmetry": "Ag", "kinetic_energy_and_motion": "Ba 99%"}, {"frequency_cm-1": 122, "symmetry": "Bg", "kinetic_energy_and_motion": "Ba 100%"}, {"frequency_cm-1": 307, "symmetry": "Ag", "kinetic_energy_and_motion": "N 99%; turns N₂ groups"}, {"frequency_cm-1": 319, "symmetry": "Bg", "kinetic_energy_and_motion": "N 100%; turns N₂ groups"}, {"frequency_cm-1": 335, "symmetry": "Ag", "kinetic_energy_and_motion": "N 100%; turns N₂ groups"}, {"frequency_cm-1": 346, "symmetry": "Bg", "kinetic_energy_and_motion": "N 99%; turns N₂ groups"}, {"frequency_cm-1": 1484, "symmetry": "Bg", "kinetic_energy_and_motion": "N 100%; stretches N–N"}, {"frequency_cm-1": 1545, "symmetry": "Ag", "kinetic_energy_and_motion": "N 100%; stretches N–N"}], "optical_modes_by_where_symmetry_allows_them": {"Raman": "4Ag + 5Bg", "infrared": "3Au + 3Bu"}}, "structure": {"cell": {"a": 7.162, "b": 4.406, "c": 7.324, "beta": 105.28}, "sites": [["Ba", "4e", 0, 0.1989, 0.25], ["N", "8f", 0.2033, 0.3552, 0.9546]], "relaxed_in": "r²SCAN", "starting_structure": "a measured one from the Crystallography Open Database"}, "ground_state": {"method": "r²SCAN", "program": "dft", "energy_above_hull_meV_per_atom": 0, "magnetic_order": "antiferromagnetic"}, "notes_on_the_results": {"notes": ["In r²SCAN the crystal has no gap, so any laser would be in resonance.", "Its harmonic spectrum, by frozen waves, isn't settled, since shifts of the atoms by about 0.003 Å changed the energy or the moments by more than harmonic forces allow. So its stability isn't known, and the same may have spoilt the numbers here.", "The remaining notes are on the crystal's structure and ground state.", "An estimate puts this formula's other structure higher. It rests on a stored DFT result in the DFT code's r²SCAN.", "Only some starts reach its moments, and DFT often gives such a metal moments that the real one lacks, so this one's may not be real.", "In its magnetic order, a distortion strains the crystal by up to 0.3%, which is averaged out in the structure that is given."]}, "run_times": {"this_property": ["r²SCAN finite-difference Γ-point phonons with their ground state (12 atoms, 432 k-points, spin-polarised): 17 min on 16 vCPUs (AMD EPYC)."]}}